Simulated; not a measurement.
{"formula": "TbCo3B2", "space_group": "P6/mmm", "property": "relaxed structure and formation energy", "method": {"name": "r²SCAN", "program": "our DFT code", "known_error": "On magnetic metals in our tests, it missed measured formation enthalpies by 0.08 eV per atom and volumes by 2% on average. Its competing phases and elements may have used one too. Put on one zero, their energies agreed within 0.13 meV per atom in nine of ten, but about one magnetic run in fifty ended in another state."}, "notes": ["A learned potential took the relaxation's first steps, and DFT finished it. No distortion of lower symmetry was looked for, except any that an order of spins or orbitals brings, so the crystal may be unstable against one.", "The hull is built from a list of measured and predicted phases of these elements, in the same method. Most of those were relaxed by a learned potential and then loosely by DFT, which in a few left the potential's cell as it was.", "The states at the Fermi level are averaged over about 0.1 eV.", "The formation energy is relative to hcp Tb (taken without spin, though weak 5d moments would lower it by about 20 meV per atom), ferromagnetic fcc Co (lower in r²SCAN than its usual form) and α-rhombohedral B.", "Our list of phases has no other structure of this formula, so none was compared.", "Tb is calculated as trivalent, with its 4f electrons held in the core, so their moment and levels are left out. Its PAW file is pslibrary's, regenerated with an added f projector that was set by agreement with VASP.", "Holding 4f in the core leaves false steps in formation energy from one lanthanide to the next. The energy above the hull mostly cancels these steps. r²SCAN puts the magnetic metals Cr, Fe and Co too low in energy beside many of their compounds, so one that has been made can seem unstable, most of all where that element is among its competing phases. In our tests, the formation energies of CoSb, Co₂P, Zr₂Co, HfCo₂, FeGe, FeSi and Cr₃Si lay about 0.1 to 0.2 eV per atom above measured ones, but those of Pt's alloys with Cr or Fe (CrPt₃, FePt, FePt₃ and Fe₃Pt) lay about as far below. A frozen 4f shell overstates the lanthanides' contraction. In our r²SCAN tests against measured cells, insulators' volumes were typically 2% too large with Pr or Nd and 1 to 2% too small with Dy to Tm, against 0.5% too large with Y, La or Lu.", "r²SCAN can give a metal moments that are too large, or that the real one lacks, and can choose the wrong order."], "structure": {"cell": {"a": 5.037, "c": 2.938}, "sites": [["Tb", "1a", 0, 0, 0], ["Co", "3g", 0.5, 0, 0.5], ["B", "2c", "1/3", "2/3", 0]], "relaxed_in": "r²SCAN", "before_relaxation": {"source": "a measured one from the Crystallography Open Database", "space_group": "P6/mmm", "cell": {"a": 5.048, "c": 3.01}, "sites": [["Tb", "1a", 0, 0, 0], ["Co", "3g", 0.5, 0, 0.5], ["B", "2c", "1/3", "2/3", 0]]}}, "values": {"formation_energy_eV_per_atom": -0.418, "energy_above_hull_meV_per_atom": 27, "band_gap_eV": 0.0, "states_at_fermi_level_per_eV_per_atom": 0.32, "unenhanced_sommerfeld_coefficient_mJ_per_K2_per_mol_of_atoms": 0.76, "density_g_per_cm3": 9.19, "volume_Å3_per_atom": 10.76, "magnetic_order_without_4f_moments": "antiferromagnetic", "kind_of_order_is_decided_in_this_method": true, "net_moment_without_4f_moments_μB_per_formula_unit": 0.0, "dimensions_of_bonding": 3, "is_polar": false, "nearest_neighbours_Å": {"Co–B": 2.07, "Tb–B": 2.91}, "neighbours": {"Tb": "6 B at 2.91 Å, 12 Co at 2.92 Å and 2 Tb at 2.94 Å", "Co": "4 B at 2.07 Å, 4 Co at 2.52 Å and 4 Tb at 2.92 Å", "B": "6 Co at 2.07 Å and 3 Tb at 2.91 Å [BCo₆Tb₃ tricapped trigonal prism]"}, "lowest_mixture_of_other_formulas": [{"formula": "TbCo2B2", "space_group": "I4/mmm", "share_of_atoms": 0.833, "formation_energy_eV_per_atom": -0.534, "structure_is_from": "the Materials Project"}, {"formula": "Co", "share_of_atoms": 0.167}], "energy_above_that_mixture_meV_per_atom": 27}, "measured": ["Measured at an unlisted temperature: a = 5.048 Å and c = 3.010 Å (Monatshefte für Chemie 104, 1623, 1973; COD 1510624). The relaxed volume is 2.8% smaller.", "The measured magnetic order of its Tb atoms is ferromagnetic, with almost no ordered moment on Co, by neutron diffraction (Caspi et al., Journal of Applied Physics, 1998). The calculation holds the 4f electrons of Tb in the core, and so leaves out their moments.", "A real order can be non-collinear, or repeat over a longer distance than any of the few arrangements that are calculated.", "Measured: volume 11.07 Å³/atom (diffraction)."], "notes_on_the_results": {"notes": ["The relaxed crystal is itself among the listed phases, one from the Materials Project, and the Materials Project or the COD lists a sample in its space group."]}, "run_times": {"relaxation_and_ground_state": ["Our DFT code, r²SCAN single point, 7 runs (6 atoms): from 8 s (200 k-points, spin-polarised) to 23 s (1,700 k-points, spin-polarised) on 4 vCPUs (AMD EPYC), summing to 94 s.", "Our DFT code, r²SCAN single point, 3 runs (12 atoms, spin-polarised): from 11 s (416 k-points, light settings) to 22 s (850 k-points) on 16 vCPUs (AMD EPYC), summing to 50 s.", "Our DFT code, r²SCAN relaxation, 3 runs (spin-polarised): from 9 s (6 atoms, 832 k-points, 6 steps) to 29 s (12 atoms, 850 k-points, 5 steps) on 16 vCPUs (AMD EPYC), summing to 50 s.", "Our DFT code, r²SCAN single point (12 atoms, 448 k-points, spin-polarised, light settings): 28 s on 4 vCPUs (AMD EPYC).", "Our DFT code, r²SCAN single point, 2 runs (12 atoms, spin-polarised, light settings): 23 s (448 k-points) and 44 s (512 k-points) on 16 vCPUs (AMD EPYC).", "Our DFT code, r²SCAN single point with band energies (12 atoms, 850 k-points, bands at 302 k-points, spin-polarised): 40 s on 16 vCPUs (AMD EPYC).", "Together these used 63 vCPU-minutes."]}}